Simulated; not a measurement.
{"formula": "Y4Al2P", "space_group": "C2/m", "property": "a calculation that gave no result", "of": {"calculation": "the spins' linear response", "settings": {"transition": "Curie", "functional": "r2SCAN"}}, "method": {"name": "the spins' linear response, for the crystal as relaxed in r²SCAN", "program": "dft"}, "caution": "The crystal's structure or ground state is in some doubt; see the notes after the results.", "structure": {"cell": {"a": 12.103, "b": 4.152, "c": 8.711, "beta": 123.58}, "sites": [["Y", "4i", 0.0884, 0, 0.3667], ["Y", "4i", 0.3261, 0, 0.9178], ["Al", "4i", 0.3786, 0, 0.3431], ["P", "2a", 0, 0, 0]], "relaxed_in": "r²SCAN", "starting_structure": "a calculated one from the Alexandria database"}, "ground_state": {"method": "r²SCAN", "program": "dft", "energy_above_hull_meV_per_atom": 66, "magnetic_order": "ferromagnetic", "kind_of_order_is_decided_in_this_method": false}, "notes_on_the_results": {"notes": ["The calculation in r²SCAN gave no ordering temperature. The response couldn't be completed, as happens where a moment dies on the finer mesh or the state is unstable, so there are no values.", "The remaining notes are on the crystal's structure and ground state.", "The magnetic order is undecided, since a rougher run with opposed spins, which are slight within the atomic spheres, ended near or below parallel spins and wasn't followed up. DFT often gives a metal weak moments that the real one lacks, so this one's may not be real."]}, "run_times": {"this_calculation": ["r²SCAN single point (7 atoms, 81 k-points, spin-polarised, light settings): 10 s on 4 vCPUs (AMD EPYC).", "r²SCAN single point with exchange couplings, stopped by an error (7 atoms, 525 k-points, spin-polarised): 80 s on 16 vCPUs (AMD EPYC).", "Together these used 22 vCPU-minutes."]}}